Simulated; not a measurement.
{"formula": "Mg4Se3S", "space_group": "Pmn2_1", "property": "surface energy and band edges", "of": {"face": "(1 1 0)", "termination": "MgS, with MgSe at 0.47 Å beneath it as cut"}, "method": {"name": "r²SCAN+rVV10 on a slab, with HSE06 for the band edges that are marked so", "program": "dft", "known_error": "In our tests on ten faces, ionisation energies were on average 0.4 eV off in HSE06 and 0.8 in r²SCAN, and up to 1.1 and 1.7 too low (MgO), and seven faces' affinities 0.3 and 0.4 eV off on average, and up to 0.9 and 1.2; the surface energy is untested."}, "notes": ["The cut breaks 5.4 Mg–Se (2.56 Å) and 2.7 Mg–S (2.45 Å) bonds per nm², for the two new faces together.", "The slab is bare and stoichiometric. A learned potential (PET-OMat) chose its cut and starting positions, from which r²SCAN+rVV10 relaxed it, with its middle held. A reconstruction may have been missed.", "The remaining notes are on the crystal's structure and ground state.", "The gap in r²SCAN+rVV10 is typically 20 to 30% too narrow, by our tests."], "caution": "The crystal's structure or ground state is in some doubt; see the notes after the results.", "structure": {"cell": {"a": 8.323, "b": 7.207, "c": 6.699}, "sites": [["Mg", "2a", 0, 0.1541, 0], ["Mg", "2a", 0, 0.8302, 0.4823], ["Mg", "4b", 0.2429, 0.6712, 0.0006], ["Se", "2a", 0, 0.163, 0.6161], ["Se", "4b", 0.2492, 0.3322, 0.1167], ["S", "2a", 0, 0.8316, 0.1162]], "relaxed_in": "r²SCAN+rVV10", "starting_structure": "a calculated one from the Alexandria database", "slab": {"atoms": 48, "thickness_A": 16.3, "surface_cell": {"a": 6.7, "b": 11.01, "gamma": 90.0}}}, "values": {"surface_energy_J_per_m2": 0.65, "ionisation_energy_eV": 6.48, "electron_affinity_eV": 2.99, "ionisation_energy_hse06_eV": 6.79, "electron_affinity_hse06_eV": 2.93, "gap_at_face_eV": 3.49, "tensile_surface_stress_averaged_over_directions_N_per_m": 0.0, "outer_atoms_move_out_from_slab_middle_A": {"S": 0.02, "Mg": -0.44}}, "ground_state": {"method": "r²SCAN+rVV10", "program": "dft", "energy_above_hull_meV_per_atom": 29, "magnetic_order": "none"}, "notes_on_the_results": {"notes": ["Another cut of this face gives 0.63 J/m².", "The remaining notes are on the crystal's structure and ground state.", "Learned potentials relaxed some other structures of this formula and put them higher, and DFT didn't calculate them, so one may still be lower."]}, "run_times": {"this_property": ["The learned potential PET-OMat, first guess at the structure, which DFT may not use (16 atoms): 7 s on 4 vCPUs (Intel Xeon).", "The learned potential PET-OMat, screening and relaxations of candidate slabs, 3 runs (at most 128 atoms): from 46 s (1 face) to 4.5 min (13 faces) on 16 vCPUs, summing to 6.6 min.", "r²SCAN+rVV10 relaxation in a fixed cell, 10 runs (cell with vacuum): from 14 s (32 atoms, 6 k-points, 6 steps) to 1.9 min (48 atoms, 6 k-points, 4 steps) on 16 vCPUs, summing to 7.7 min.", "r²SCAN+rVV10 single point, 9 runs: from 27 s (16 atoms, 3×3×3 k-mesh) to 79 s (32 atoms, 9 k-points, cell with vacuum) on 4 vCPUs (Intel Xeon), summing to 6.7 min.", "r²SCAN+rVV10 single point, 10 runs (cell with vacuum): from 9 s (32 atoms, 9 k-points) to 51 s (48 atoms, 6 k-points) on 16 vCPUs, summing to 4.2 min.", "r²SCAN+rVV10 single point with band energies, 5 runs (48 atoms, cell with vacuum): from 32 s (9 k-points, bands at 16 k-points) to 1.8 min (6 k-points, bands at 14 k-points) on 16 vCPUs, summing to 6.9 min.", "r²SCAN+rVV10 single point with band energies (16 atoms, 3×3×3 k-mesh, bands at 1 k-point): 31 s on 4 vCPUs (Intel Xeon).", "HSE06 single point, 6 runs: from 28 s (16 atoms, 3×3×3 k-mesh) to 2.0 min (32 atoms, 4 k-points, cell with vacuum) on 16 vCPUs, summing to 5.9 min.", "Together these used 8.9 vCPU-hours.", "These runs were for 5 cuts of its faces together."]}}